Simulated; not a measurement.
{"formula": "La2Rh5Zn2Sn", "space_group": "P4/mbm", "property": "relaxed structure and formation energy", "method": {"name": "r²SCAN", "program": "dft", "known_error": "On alloys and other crystals with few anions or none in our tests, it missed measured formation enthalpies by 0.05 eV per atom and volumes by 1.5% on average. Its competing phases and elements may have used any of our builds. Put on one zero, their energies agreed within 0.13 meV per atom in nine of ten, but about one magnetic run in fifty ended in another state."}, "notes": ["A learned potential took the relaxation's first steps, and DFT finished it. No distortion of lower symmetry was looked for, except any that an order of spins or orbitals brings, so the crystal may be unstable against one.", "The values with spin–orbit coupling rest on a further run, with no atom moved. All the others leave it out.", "The hull is built from a list of measured and predicted phases of these elements, in the same method. Most of those were relaxed by a learned potential and then loosely by DFT, which in a few left the potential's cell as it was.", "In our tests the cohesive energies of 22 transition metals missed by 0.4 eV per atom on average, and a compound carries its elements' errors in proportion.", "The states at the Fermi level are averaged over about 0.1 eV.", "A label such as Rh1 counts that element's sites, in the structure's order.", "Our list of phases has no other structure of this formula, so none was compared.", "r²SCAN puts grey tin, the reference for Sn, about 0.1 eV per atom too far below white tin, the metal (against the real difference in Mehl et al., arXiv:2010.07168). So a metal's formation energy can be about 0.1 eV too high for each Sn atom, as our fit to measured intermetallics also finds, with a wide scatter. That changes its energy above the hull only where elemental Sn is a competing phase."], "structure": {"cell": {"a": 9.846, "c": 3.663}, "sites": [["La", "4g", 0.1758, 0.6758, 0], ["Rh", "2c", 0, 0.5, 0.5], ["Rh", "8j", 0.0664, 0.2078, 0.5], ["Zn", "4g", 0.3782, 0.8782, 0], ["Sn", "2a", 0, 0, 0]], "relaxed_in": "r²SCAN", "before_relaxation": {"source": "a calculated one from the Alexandria database", "space_group": "P4/mbm", "cell": {"a": 9.904, "c": 3.706}, "sites": [["La", "4g", 0.1755, 0.6755, 0], ["Rh", "2c", 0, 0.5, 0.5], ["Rh", "8j", 0.0662, 0.2073, 0.5], ["Zn", "4g", 0.3779, 0.8779, 0], ["Sn", "2a", 0, 0, 0]]}}, "values": {"formation_energy_eV_per_atom": -0.65, "energy_above_hull_meV_per_atom": 40, "cohesive_energy_eV_per_atom": 4.78, "band_gap_eV": 0.0, "states_at_fermi_level_per_eV_per_atom": 0.43, "unenhanced_sommerfeld_coefficient_mJ_per_K2_per_mol_of_atoms": 1.01, "density_g_per_cm3": 9.74, "volume_Å3_per_atom": 17.76, "magnetic_order": "none", "formation_energy_with_spin_orbit_eV_per_atom": -0.649, "band_gap_with_spin_orbit_eV": 0.0, "states_at_fermi_level_with_spin_orbit_per_eV_per_atom": 0.44, "dimensions_of_bonding": 3, "is_polar": false, "nearest_neighbours_Å": {"Rh–Zn": 2.5, "La–Zn": 2.82, "Rh–Sn": 2.82}, "neighbours": {"La": "3 Zn (1 at 2.82 and 2 at 2.98 Å), 10 Rh (2 at 3.06, 4 at 3.15 and 4 at 3.22 Å), 2 Sn at 3.63 Å and 2 La at 3.66 Å", "Rh1": "4 Zn at 2.50 Å, 4 Rh at 2.95 Å and 4 La at 3.06 Å", "Rh2": "2 Zn at 2.54 Å (92° apart), 2 Sn at 2.82 Å, 4 Rh (1 at 2.95, 2 at 3.04 and 1 at 3.14 Å) and 4 La (2 at 3.15 and 2 at 3.22 Å)", "Zn": "6 Rh (2 at 2.50 and 4 at 2.54 Å) and 3 La (1 at 2.82 and 2 at 2.98 Å)", "Sn": "8 Rh at 2.82 Å [cube]"}, "shortest_distances_of_other_pairs_Å": {"Zn–Zn": 3.39, "Sn–Sn": 3.66, "Zn–Sn": 3.91}, "lowest_mixture_of_other_formulas": [{"formula": "LaRh2", "space_group": "Fd-3m", "share_of_atoms": 0.314, "formation_energy_eV_per_atom": -0.731, "structure_is_from": "the Materials Project"}, {"formula": "LaRh2Zn3", "space_group": "P6/mmm", "share_of_atoms": 0.314, "formation_energy_eV_per_atom": -0.65, "structure_is_from": "our own calculations"}, {"formula": "LaRh3Sn2", "space_group": "P6mm", "share_of_atoms": 0.257, "formation_energy_eV_per_atom": -0.762, "structure_is_by_analogy": true}, {"formula": "Rh4Zn3Sn", "space_group": "P4/mmm", "share_of_atoms": 0.114, "formation_energy_eV_per_atom": -0.525, "structure_is_from": "OQMD"}], "energy_above_that_mixture_meV_per_atom": 40}, "notes_on_the_results": {"notes": ["The formation energy is relative to double hcp La, fcc Rh, hcp Zn and grey Sn.", "No lower state came from starting with parallel spins."]}, "run_times": {"relaxation_and_ground_state": ["The learned potential PET-MAD, first guess at the structure, which DFT may not use (20 atoms): 9 s on 4 vCPUs (AMD EPYC).", "r²SCAN single point, 4 runs (20 atoms): from 17 s (90 k-points, light settings) to 35 s (90 k-points, spin-polarised, light settings) on 4 vCPUs (Intel Xeon), summing to 1.9 min.", "r²SCAN single point (20 atoms, 252 k-points): 14 s on 16 vCPUs (Intel Xeon).", "r²SCAN relaxation (20 atoms, 108 k-points, 5 steps): 17 s on 16 vCPUs (Intel Xeon).", "r²SCAN single point with band energies (20 atoms, 126 k-points, bands at 87 k-points): 23 s on 16 vCPUs (Intel Xeon).", "r²SCAN single point with density of states (20 atoms, 72 k-points, 576-point k-mesh for the density of states): 27 s on 16 vCPUs (Intel Xeon).", "r²SCAN+SOC single point with density of states (20 atoms, 72 k-points, 576-point k-mesh for the density of states): 51 s on 16 vCPUs (Intel Xeon).", "Together these used 43 vCPU-minutes."]}}